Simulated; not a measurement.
{"formula": "KPb2PuBr8", "space_group": "P2/m", "property": "band gap", "method": {"name": "HSE06, without phonons or spin–orbit coupling", "program": "dft", "known_error": "We have no test on such magnets, and in our tests on four magnetic dioxides of actinides HSE06 missed the measured gap by 0.3 eV on average."}, "notes": ["The least direct gap is taken within one spin.", "Spin–orbit coupling, which is left out, splits a partly filled f shell, and may change this gap markedly.", "Coordinates of k are in the reciprocal axes of the conventional cell.", "The remaining notes are on the crystal's structure and ground state.", "A partly filled 5f shell has several states in r²SCAN, and a calculation can end in one that is up to 0.1 eV per atom above the lowest, with another gap and another ranking of the magnetic orders.", "r²SCAN puts the filled 5f levels of plutonium too high and the empty ones too low, so the real gap may be much wider than r²SCAN's, as it was by 1.5 to 2 eV in our tests of three dioxides.", "r²SCAN+rVV10 can choose the wrong magnetic order, or give one to a crystal that really has none."], "caution": "The crystal's structure or ground state is in some doubt; see the notes after the results.", "structure": {"cell": {"a": 6.769, "b": 9.144, "c": 7.072, "beta": 90.63}, "sites": [["K", "1a", 0, 0, 0], ["Pb", "2l", 0.5, 0.2455, 0.5], ["Pu", "1b", 0, 0.5, 0], ["Br", "2m", 0.2559, 0, 0.6286], ["Br", "2n", 0.234, 0.5, 0.6606], ["Br", "4o", 0.2526, 0.272, 0.1432]], "relaxed_in": "r²SCAN+rVV10", "starting_structure": "a calculated one from the Alexandria database"}, "values": {"band_gap_eV": 3.27, "gap_type": "indirect", "valence_top_at": "zone-boundary point k = (0, 0.5, 0.5)", "conduction_bottom_at": "zone-boundary point k = (0.5, 0.5, −0.5)", "least_direct_gap_eV": 3.31, "least_direct_gap_at": "zone-boundary point k = (0, 0.5, 0.5)", "band_gap_with_spin_orbit_eV": null}, "ground_state": {"method": "r²SCAN+rVV10", "program": "dft", "energy_above_hull_meV_per_atom": 66, "band_gap_eV": 1.03, "band_gap_with_spin_orbit_eV": 0.82, "magnetic_order": "ferromagnetic", "kind_of_order_is_decided_in_this_method": false}, "notes_on_the_results": {"notes": ["Both edges belong to the majority spin.", "HSE06 with spin–orbit coupling isn't set up here for magnets. The change that the coupling makes in r²SCAN+rVV10 would leave a gap of 3.06 eV, but what it does to this partly filled shell there needn't hold in HSE06.", "The remaining notes are on the crystal's structure and ground state.", "The ground state's moments on plutonium are the spins alone, without the orbital moments that spin–orbit coupling brings. The real moments on plutonium, and their order, may be quite different, or they may vanish.", "The magnetic order is undecided, since the lowest states are too close to rank with confidence.", "The gap depends on the order: in r²SCAN+rVV10 and on the same k-points, another state, with opposed spins and no net moment, has a gap that is 0.06 eV wider."]}, "run_times": {"this_property": ["HSE06 single point with band energies (12 atoms, 3×3×3 k-mesh, bands at 7 k-points, spin-polarised): 5.2 min on 16 vCPUs (AMD EPYC).", "HSE06 single point with band energies (12 atoms, 3×3×3 k-mesh, bands at 7 k-points, spin-polarised): 3.9 min on 32 vCPUs (AMD EPYC).", "PBEsol+U single point, 2 runs (12 atoms, 8 k-points, spin-polarised): 28 to 30 s each on 4 vCPUs (Intel Xeon).", "PBEsol+U search for the lowest filling of the orbitals (12 atoms, 8 k-points, spin-polarised, light settings): 3.0 min on 4 vCPUs (Intel Xeon).", "Together these used 3.7 vCPU-hours."]}}